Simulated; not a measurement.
{"formula": "BaAu11In", "space_group": "C2/m", "property": "relaxed structure and formation energy", "method": {"name": "r²SCAN", "program": "dft", "known_error": "On alloys and other crystals with few anions or none in our tests, it missed measured formation enthalpies by 0.05 eV per atom and volumes by 1.5% on average. Its competing phases and elements may have used any of our builds. Put on one zero, their energies agreed within 0.13 meV per atom in nine of ten, but about one magnetic run in fifty ended in another state."}, "notes": ["A learned potential took the relaxation's first steps, and DFT finished it. No distortion of lower symmetry was looked for, except any that an order of spins or orbitals brings, so the crystal may be unstable against one.", "The values with spin–orbit coupling rest on a further run, with no atom moved. All the others leave it out.", "The hull is built from a list of measured and predicted phases of these elements, in the same method. Most of those were relaxed by a learned potential and then loosely by DFT, which in a few left the potential's cell as it was.", "In our tests the cohesive energies of 22 transition metals missed by 0.4 eV per atom on average, and a compound carries its elements' errors in proportion.", "The states at the Fermi level are averaged over about 0.1 eV.", "A label such as Au1 counts that element's sites, in the structure's order.", "The formation energy is relative to bcc Ba, fcc Au and tetragonal In.", "Our list of phases has no other structure of this formula, so none was compared."], "values": {"formation_energy_eV_per_atom": -0.251, "energy_above_hull_meV_per_atom": 21, "cohesive_energy_eV_per_atom": 3.49, "band_gap_eV": 0.0, "states_at_fermi_level_per_eV_per_atom": 0.28, "unenhanced_sommerfeld_coefficient_mJ_per_K2_per_mol_of_atoms": 0.66, "density_g_per_cm3": 15.37, "volume_Å3_per_atom": 20.11, "magnetic_order": "none", "formation_energy_with_spin_orbit_eV_per_atom": -0.245, "band_gap_with_spin_orbit_eV": 0.0, "states_at_fermi_level_with_spin_orbit_per_eV_per_atom": 0.29, "dimensions_of_bonding": 3, "is_polar": false, "nearest_neighbours_Å": {"Au–Au": 2.78, "Au–In": 2.78, "Ba–Au": 3.41}, "neighbours": {"Ba": "18 Au at 3.41 to 3.86 Å", "Au1": "2 In at 2.80 Å, 8 Au (4 at 2.85 and 4 at 2.90 Å) and 2 Ba at 3.86 Å [icosahedron]", "Au2": "10 Au at 2.78 to 3.04 Å and 2 Ba at 3.50 Å [icosahedron]", "Au3": "1 In at 2.78 Å, 9 Au at 2.78 to 3.28 Å and 2 Ba at 3.51 and 3.55 Å [distorted icosahedron]", "Au4": "11 Au at 2.84 to 3.37 Å, 1 In at 2.99 Å and 1 Ba at 3.41 Å", "In": "10 Au (4 at 2.78, 2 at 2.80 and 4 at 2.99 Å)"}, "shortest_distances_of_other_pairs_Å": {"Ba–In": 3.94}, "lowest_mixture_of_other_formulas": [{"formula": "Ba2Au17", "space_group": "R-3m", "share_of_atoms": 0.487, "formation_energy_eV_per_atom": -0.313, "structure_is_from": "Alexandria"}, {"formula": "BaAu13", "space_group": "Fm-3c", "share_of_atoms": 0.359, "formation_energy_eV_per_atom": -0.215, "structure_is_by_analogy": true}, {"formula": "AuIn", "space_group": "Cmcm", "share_of_atoms": 0.154, "formation_energy_eV_per_atom": -0.28, "structure_is_from": "our own calculations"}], "energy_above_that_mixture_meV_per_atom": 21}, "structure": {"cell": {"a": 5.599, "b": 12.821, "c": 7.729, "beta": 109.55}, "sites": [["Ba", "2a", 0, 0, 0], ["Au", "2c", 0, 0, 0.5], ["Au", "4e", 0.25, 0.25, 0], ["Au", "8j", 0.0988, 0.3897, 0.2222], ["Au", "8j", 0.1529, 0.1793, 0.3456], ["In", "2d", 0, 0.5, 0.5]], "relaxed_in": "r²SCAN", "before_relaxation": {"source": "a calculated one from the Alexandria database", "space_group": "C2/m", "cell": {"a": 5.673, "b": 13.076, "c": 7.692, "beta": 109.39}, "sites": [["Ba", "2a", 0, 0, 0], ["Au", "2c", 0, 0, 0.5], ["Au", "4e", 0.25, 0.25, 0], ["Au", "8j", 0.0969, 0.3904, 0.2201], ["Au", "8j", 0.1471, 0.18, 0.347], ["In", "2d", 0, 0.5, 0.5]]}}, "notes_on_the_results": {"notes": ["The relaxed crystal is itself among the listed phases, one from Alexandria.", "No lower state came from starting with parallel spins."]}, "run_times": {"relaxation_and_ground_state": ["The learned potential PET-MAD, first guess at the structure, which DFT may not use (13 atoms): 10 s on 4 vCPUs (Intel Xeon).", "r²SCAN single point, 5 runs (13 atoms): from 14 s (144 k-points, light settings) to 65 s (144 k-points, spin-polarised, light settings) on 4 vCPUs, summing to 3.1 min.", "r²SCAN relaxation (13 atoms, 160 k-points, 7 steps): 2.0 min on 4 vCPUs (AMD EPYC).", "r²SCAN relaxation (13 atoms, 360 k-points, 8 steps): 33 s on 16 vCPUs (AMD EPYC).", "r²SCAN single point with band energies (13 atoms, 192 k-points, bands at 294 k-points): 3.3 min on 4 vCPUs (Intel Xeon Platinum 8223CL).", "r²SCAN single point with density of states (13 atoms, 80 k-points, 640-point k-mesh for the density of states): 1.9 min on 4 vCPUs (Intel Xeon Platinum 8375C).", "r²SCAN+SOC single point with density of states (13 atoms, 80 k-points, 640-point k-mesh for the density of states): 56 s on 16 vCPUs (AMD EPYC).", "Together these used 66 vCPU-minutes."]}}